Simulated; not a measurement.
{"formula": "Mn3TiO8", "space_group": "P6_3mc", "property": "magnetic ground state among collinear orders", "method": {"name": "r²SCAN+U (U = 1.7 eV on Mn and 1.4 eV on Ti)", "program": "dft", "known_error": "On oxides and halides with a U in our tests, it told rightly whether a magnet has a net moment or is an antiferromagnet in 158 of 184, missed measured ordered moments by 0.3 μB on average, and gave an order to 10 of 11 that really have none. Its competing phases and elements may have used any of our builds. Put on one zero, their energies agreed within 0.13 meV per atom in nine of ten, but about one magnetic run in fifty ended in another state."}, "notes": ["The moments are spins alone, and a site's is that within a sphere whose radius is about 0.4 of its atom's shortest bond.", "A label such as O2 counts that element's sites, in the structure's order.", "In our tests on oxides, the gap in r²SCAN with a U missed measured ones by 0.5 eV on average, and was about as often too wide as too narrow."], "caution": "Some of these results are doubtful; see the notes after them.", "values": {"magnetic_order": "ferromagnetic", "kind_of_order_is_decided_in_this_method": true, "net_moment_μB_per_formula_unit": 9.0, "magnetisation_T": 0.84, "site_moments_μB": {"Mn": 2.65, "Ti": 0.05, "O2": -0.04, "O4": -0.06}, "list_of_orders": [{"order": "parallel spins", "energy_meV_per_magnetic_atom": 0}, {"order": "spins opposed in none of the Mn–Mn pairs at 2.82 Å, none at 2.87 Å and half at 4.76 Å", "energy_meV_per_magnetic_atom": 1.4}, {"order": "spins opposed in none of the Mn–Mn pairs at 2.82 Å, none at 2.87 Å and all at 4.76 Å", "energy_meV_per_magnetic_atom": 2.8}, {"order": "spins opposed in none of the Mn–Mn pairs at 2.82 Å, 2/3 at 2.87 Å and 1/3 at 4.76 Å", "energy_meV_per_magnetic_atom": 3.7}]}, "structure": {"cell": {"a": 5.686, "c": 8.936}, "sites": [["Mn", "6c", 0.1681, 0.8319, 0], ["Ti", "2b", "1/3", "2/3", 0.2821], ["O", "2a", 0, 0, 0.1032], ["O", "2b", "1/3", "2/3", 0.8908], ["O", "6c", 0.1653, 0.8347, 0.3874], ["O", "6c", 0.4805, 0.5195, 0.1206]], "relaxed_in": "r²SCAN+U (U = 1.7 eV on Mn and 1.4 eV on Ti)", "starting_structure": "a calculated one from the Alexandria database"}, "ground_state": {"method": "r²SCAN+U", "program": "dft", "energy_above_hull_meV_per_atom": 49}, "notes_on_the_results": {"notes": ["By their coarse meshes of k-points, the list's energies can be several meV off.", "Learned potentials relaxed some other structures of this formula and put them higher, and DFT didn't calculate them, so one may still be lower.", "This is the lowest state found from 14 collinear starts. The list's distances and energies, per Mn, are from rougher runs with fewer k-points, on the structure relaxed from parallel spins. With the full k-points, and relaxed only where that promised a gain, the best other state lies 1.4 meV per Mn higher. The list leaves out further states, from +4.6 up."]}}